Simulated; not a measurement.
{"formula": "C2H6O2", "space_group": "P2_12_12_1", "property": "relaxed structure and formation energy", "method": {"name": "r²SCAN+rVV10", "program": "dft", "known_error": "On molecular and organic crystals with hydrogen in our tests, none with a Hubbard U, it put 14 formation energies 0.1 eV per atom below their measured enthalpies, and made volumes 5% too small, on average. Its competing phases and elements may have used any of our builds. Put on one zero, their energies agreed within 0.13 meV per atom in nine of ten, but about one magnetic run in fifty ended in another state."}, "notes": ["The hull is built from a list of measured and predicted phases of these elements, in the same method. Most of those were relaxed by a learned potential and then loosely by DFT, which in a few left the potential's cell as it was.", "The formation energy leaves out zero-point energy, which matters with so much hydrogen.", "The cohesive energy is relative to free atoms, and not to free molecules.", "An organic compound can lie far above the hull and still keep, since its bonds change only over high barriers.", "The groups are judged by their atoms' distances, and leave out bonds to metals.", "A label such as C1 counts that element's sites, in the structure's order.", "The formation energy is relative to graphite, H₂ molecules and O₂ molecules.", "In a crystal of molecules, the gap in r²SCAN+rVV10 was typically 35 to 45% narrower than by G₀W₀ in our tests."], "structure": {"cell": {"a": 4.803, "b": 6.724, "c": 9.124}, "sites": [["C", "4a", 0.0257, -0.0099, 0.3712], ["C", "4a", 0.1009, 0.9786, 0.5315], ["H", "4a", 0.0122, 0.8437, 0.5798], ["H", "4a", 0.0934, 0.6014, 0.8026], ["H", "4a", 0.1069, 0.8591, 0.3144], ["H", "4a", 0.122, 0.1219, 0.3224], ["H", "4a", 0.1612, 0.3726, 0.6228], ["H", "4a", 0.1717, 0.0289, 0.0421], ["O", "4a", 0.0054, 0.649, 0.894], ["O", "4a", 0.2318, 0.5056, 0.6502]], "relaxed_in": "r²SCAN+rVV10", "before_relaxation": {"source": "a measured one from the Crystallography Open Database", "space_group": "P2_12_12_1", "cell": {"a": 5.013, "b": 6.915, "c": 9.271}, "sites": [["C", "4a", 0.0089, 0.0002, 0.3774], ["C", "4a", 0.0856, 0.9789, 0.5346], ["H", "4a", 0.005, 0.869, 0.576], ["H", "4a", 0.065, 0.599, 0.809], ["H", "4a", 0.078, 0.888, 0.328], ["H", "4a", 0.086, 0.125, 0.339], ["H", "4a", 0.159, 0.385, 0.623], ["H", "4a", 0.237, 0.033, 0.04], ["O", "4a", 0.0051, 0.644, 0.8862], ["O", "4a", 0.2265, 0.4992, 0.6422]]}}, "values": {"formation_energy_eV_per_atom": -0.547, "energy_above_hull_meV_per_atom": 157, "cohesive_energy_eV_per_atom": 4.06, "band_gap_eV": 6.12, "gap_is_direct": false, "least_direct_gap_eV": 6.21, "density_g_per_cm3": 1.4, "volume_Å3_per_atom": 7.37, "magnetic_order": "none", "covalent_groups_of_non_metals_per_formula_unit": {"C2H6O2": 1}, "dimensions_of_bonding": 0, "is_polar": false, "nearest_neighbours_Å": {"H–O": 0.99, "C–H": 1.09}, "neighbours": {"C1 and C2": "2 H at 1.09 to 1.10 Å (108° apart), 1 O at 1.43 Å and 1 C at 1.51 Å (O–C–C 110 to 112°)", "H1, H3, H4 and H6": "1 C at 1.09 to 1.10 Å", "H2 and H5": "1 O at 0.99 Å, facing 1 O at 1.67 to 1.71 Å (O–H···O 168 to 176°)", "O1 and O2": "1 H at 0.99 Å and 1 C at 1.43 Å"}, "lowest_mixture_of_other_formulas": [{"formula": "H2O", "space_group": "R-3", "share_of_atoms": 0.6, "formation_energy_eV_per_atom": -1.067, "structure_is_from": "the Materials Project"}, {"formula": "CH4", "space_group": "I-43m", "share_of_atoms": 0.25, "formation_energy_eV_per_atom": -0.258, "structure_is_from": "the Materials Project"}, {"formula": "C", "share_of_atoms": 0.15}], "energy_above_that_mixture_meV_per_atom": 157}, "measured": ["Measured at 130 K: a = 5.013 Å, b = 6.915 Å and c = 9.271 Å (Boese and Weiss, Acta Crystallographica C, 1998; COD 2007371). The relaxed volume is 8.3% smaller. In the measured cell, the relaxed fractional coordinates put every atom but H within 0.13 Å of its measured place, and every H within 0.33 Å. A measured place of H is often rough, above all where it was found with X-rays, which hardly see H and put it too near the atom that it is bonded to."], "notes_on_the_results": {"notes": ["DFT reaches this structure both by itself and after a learned potential has taken the relaxation's first steps. No distortion of lower symmetry was looked for, except any that an order of spins or orbitals brings, so the crystal may be unstable against one.", "Its volume ends 8% smaller than in the measured structure from which it began. The calculation leaves out thermal and zero-point expansion.", "The strongest bonds, judged by their lengths, form separate C₂H₆O₂ groups, and the shortest contact between those is H–O at 1.67 Å. Between atoms other than H it is O–O at 2.66 Å.", "No other structure of this formula was found to lie lower.", "No moments survive from a start with parallel spins.", "The band gap is indirect, from a point near k = (0.36, 0, 0) to Γ. The least direct gap lies at Γ. Here k is in the reciprocal axes of the conventional cell."]}, "run_times": {"relaxation_and_ground_state": ["The learned potential PET-MAD, first guess at the structure, which DFT may not use (40 atoms): 24 s on 4 vCPUs (AMD EPYC).", "r²SCAN+rVV10 single point, 2 runs (40 atoms, 36 k-points, spin-polarised): 10 s each on 16 vCPUs (AMD EPYC).", "r²SCAN+rVV10 relaxation, 4 runs (40 atoms): from 12 s (24 k-points, 8 steps) to 19 s (36 k-points, 12 steps) on 16 vCPUs (AMD EPYC), summing to 59 s.", "r²SCAN+rVV10 single point with band energies, 2 runs (40 atoms, 36 k-points): 6 s (bands at 10 k-points) and 10 s (bands at 69 k-points) on 16 vCPUs (AMD EPYC).", "Together these used 27 vCPU-minutes."]}}